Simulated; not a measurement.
{"formula": "CuAsO4", "space_group": "C2/c", "property": "relaxed structure and formation energy", "method": {"name": "r²SCAN", "program": "dft", "known_error": "On oxides and halides in our tests, it missed measured formation enthalpies by 0.07 eV per atom and volumes by 1% on average. Its competing phases and elements may have used any of our builds. Put on one zero, their energies agreed within 0.13 meV per atom in nine of ten, but about one magnetic run in fifty ended in another state."}, "notes": ["A learned potential took the relaxation's first steps, and DFT finished it. No distortion of lower symmetry was looked for, except any that an order of spins or orbitals brings, so the crystal may be unstable against one.", "The hull is built from a list of measured and predicted phases of these elements, in the same method. Most of those were relaxed by a learned potential and then loosely by DFT, which in a few left the potential's cell as it was.", "In our tests the cohesive energies of 22 transition metals missed by 0.4 eV per atom on average, and a compound carries its elements' errors in proportion.", "A label such as O1 counts that element's sites, in the structure's order.", "The formation energy is relative to fcc Cu, black As (not its usual form) and O₂ molecules.", "Our list of phases has no other structure of this formula, so none was compared.", "In our tests on oxides and fluorides of Cu or Ag that is beyond divalent, the gap in r²SCAN was typically 45 to 65% narrower than HSE06's, which may itself be too wide."], "structure": {"cell": {"a": 7.701, "b": 5.89, "c": 7.19, "beta": 96.91}, "sites": [["Cu", "4c", 0.25, 0.25, 0], ["As", "4e", 0, 0.0642, 0.25], ["O", "8f", 0.0277, 0.229, 0.061], ["O", "8f", 0.1932, 0.0771, 0.7918]], "relaxed_in": "r²SCAN", "before_relaxation": {"source": "a calculated one, made by putting other elements into a structure from the Materials Project or the Crystallography Open Database and relaxing it with the learned potential PET-OMat", "space_group": "C2/c", "cell": {"a": 7.881, "b": 6.037, "c": 7.226, "beta": 96.96}, "sites": [["Cu", "4c", 0.25, 0.25, 0], ["As", "4e", 0, 0.0619, 0.25], ["O", "8f", 0.0282, 0.2273, 0.0585], ["O", "8f", 0.1949, 0.0745, 0.7922]]}}, "values": {"formation_energy_eV_per_atom": -0.963, "energy_above_hull_meV_per_atom": 57, "cohesive_energy_eV_per_atom": 3.98, "band_gap_eV": 1.3, "gap_is_direct": true, "least_direct_gap_eV": 1.3, "density_g_per_cm3": 4.15, "volume_Å3_per_atom": 13.49, "magnetic_order": "none", "dimensions_of_bonding": 3, "is_polar": false, "nearest_neighbours_Å": {"As–O": 1.7, "Cu–O": 1.82}, "neighbours": {"Cu": "4 O at 1.82 Å [CuO₄ square]", "As": "4 O at 1.70 Å [AsO₄ tetrahedron, angles 103 to 121°]", "O1": "1 As at 1.70 Å and 1 Cu at 1.82 Å (As–O–Cu 116°)", "O2": "1 As at 1.70 Å and 1 Cu at 1.82 Å (As–O–Cu 123°)"}, "lowest_mixture_of_other_formulas": [{"formula": "Cu3(AsO4)2", "space_group": "P-1", "share_of_atoms": 0.542, "formation_energy_eV_per_atom": -1.077, "structure_is_from": "the Materials Project"}, {"formula": "CuAs2O6", "space_group": "C2/m", "share_of_atoms": 0.375, "formation_energy_eV_per_atom": -1.157, "structure_is_from": "Alexandria"}, {"formula": "O2", "space_group": "C2/m", "share_of_atoms": 0.083, "formation_energy_eV_per_atom": -0.028, "structure_is_from": "the Materials Project"}], "energy_above_that_mixture_meV_per_atom": 57}, "notes_on_the_results": {"notes": ["Through its 4 O, Cu shares corners with 4 As. Through its 4 O, As shares corners with 4 Cu.", "The relaxed crystal is itself among the listed phases, one built by analogy with a form of AuAsO₄.", "No moments survive from a start with parallel spins.", "The band gap is direct, at a point near k = (0.95, 0, −0.12). The valence bands are as high at the zone-boundary point k = (1, 0, 0), to within 0.01 eV. Here k is in the reciprocal axes of the conventional cell."]}, "run_times": {"relaxation_and_ground_state": ["The learned potential PET-MAD, first guess at the structure, which DFT may not use (12 atoms): 15 s on 4 vCPUs (AMD EPYC).", "r²SCAN single point, 2 runs (12 atoms): 16 s (64 k-points, spin-polarised) and 23 s (256 k-points) on 4 vCPUs (Intel Xeon Platinum 8259CL).", "r²SCAN relaxation (12 atoms, 64 k-points, 7 steps): 9 s on 4 vCPUs (AMD EPYC 9R45).", "r²SCAN single point with band energies, 2 runs (12 atoms, 64 k-points): 10 s (bands at 16 k-points) and 76 s (bands at 131 k-points) on 4 vCPUs.", "Together these used 9.9 vCPU-minutes."]}}